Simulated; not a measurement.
{"formula": "BaVO3", "space_group": "C222_1", "property": "relaxed structure and formation energy", "method": {"name": "r²SCAN+U (U = 1 eV on V)", "program": "dft", "known_error": "On oxides and halides with a U in our tests, it missed measured formation enthalpies by 0.03 eV per atom and volumes by 1% on average. Its competing phases and elements may have used any of our builds. Put on one zero, their energies agreed within 0.13 meV per atom in nine of ten, but about one magnetic run in fifty ended in another state."}, "notes": ["A learned potential took the relaxation's first steps, and DFT finished it. No distortion of lower symmetry was looked for, except any that an order of spins or orbitals brings, so the crystal may be unstable against one.", "The hull is built from a list of measured and predicted phases of these elements, in the same method. Most of those were relaxed by a learned potential and then loosely by DFT, which in a few left the potential's cell as it was.", "The energies of the metals with a U, and of O₂, F₂ and Cl₂, each have a shift that is fitted to measured formation enthalpies.", "A label such as Ba1 counts that element's sites, in the structure's order.", "The formation energy is relative to bcc Ba, V's fitted energy and O₂'s fitted energy.", "In our tests on six oxides and oxyhalides of Ti or V with one d electron, the gap in r²SCAN with a U was 0.1 to 0.7 eV too narrow in three, but about 0.8 too wide in the three whose measured gaps are only 0.1 to 0.2 eV.", "r²SCAN+U can choose the wrong magnetic order, or give one to a crystal that really has none.", "A U can give moments to a compound with one d electron that really has none, as it does the metal SrVO₃, and VO₂, whose ions really pair."], "caution": "Some of these results are doubtful; see the notes after them.", "values": {"formation_energy_eV_per_atom": -2.912, "energy_above_hull_meV_per_atom": 42, "band_gap_eV": 0.67, "gap_is_direct": false, "least_direct_gap_eV": 0.84, "density_g_per_cm3": 6.08, "volume_Å3_per_atom": 12.9, "magnetic_order": "ferromagnetic", "kind_of_order_is_decided_in_this_method": false, "net_moment_μB_per_formula_unit": 1.0, "dimensions_of_bonding": 3, "is_polar": false, "nearest_neighbours_Å": {"V–O": 1.81, "Ba–O": 2.8}, "neighbours": {"Ba1 and Ba2": "12 O at 2.80 to 2.98 Å", "V1": "6 O (2 at 1.87, 2 at 1.92 and 2 at 2.17 Å) [VO₆ octahedron, uneven bonds, angles 85 to 94°]", "V2": "6 O at 1.81 to 2.04 Å [VO₆ octahedron, uneven bonds, angles 79 to 96°]", "O1 and O3": "2 V at 1.93 to 2.02 Å (85 to 86° apart) and 4 Ba at 2.80 to 2.87 Å", "O2 and O5": "2 V at 1.87 to 2.04 Å (172 to 176° apart) and 4 Ba at 2.81 to 2.98 Å", "O4": "2 V at 1.81 and 2.17 Å (178° apart) and 4 Ba at 2.81 to 2.91 Å"}, "shortest_distances_of_other_pairs_Å": {"V–V": 2.65, "Ba–V": 3.34, "Ba–Ba": 3.89}, "lowest_mixture_of_other_formulas": [{"formula": "Ba3V2O8", "space_group": "R-3m", "share_of_atoms": 0.843, "formation_energy_eV_per_atom": -3.077, "structure_is_from": "the Materials Project"}, {"formula": "BaV10O15", "space_group": "Cmce", "share_of_atoms": 0.141, "formation_energy_eV_per_atom": -2.559, "structure_is_from": "the Materials Project"}, {"formula": "V", "share_of_atoms": 0.016}], "energy_above_that_mixture_meV_per_atom": 42}, "structure": {"cell": {"a": 5.722, "b": 9.78, "c": 13.829}, "sites": [["Ba", "4b", 0, 0.0028, 0.25], ["Ba", "8c", 0.0038, 0.3347, 0.4045], ["V", "4a", 0.0101, 0, 0], ["V", "8c", 0.0035, 0.3336, 0.6541], ["O", "4b", 0, 0.5197, 0.25], ["O", "8c", 0.0151, 0.1549, 0.5782], ["O", "8c", 0.2182, 0.2565, 0.7466], ["O", "8c", 0.2325, 0.4066, 0.9163], ["O", "8c", 0.243, 0.0855, 0.0793]], "relaxed_in": "r²SCAN+U (U = 1 eV on V)", "before_relaxation": {"source": "a calculated one from the Alexandria database", "space_group": "C222_1", "cell": {"a": 5.804, "b": 9.929, "c": 14.058}, "sites": [["Ba", "4b", 0, 0.003, 0.25], ["Ba", "8c", 0.0047, 0.335, 0.405], ["V", "4a", 0.0067, 0, 0], ["V", "8c", 0.0046, 0.3337, 0.6545], ["O", "4b", 0, 0.5185, 0.25], ["O", "8c", 0.0162, 0.1541, 0.5785], ["O", "8c", 0.2186, 0.2565, 0.7464], ["O", "8c", 0.2324, 0.4065, 0.917], ["O", "8c", 0.2413, 0.0861, 0.0795]]}}, "notes_on_the_results": {"notes": ["Through its 12 O, Ba1 shares faces with 6 Ba and 8 V, and corners with 12 Ba. Through its 12 O, Ba2 shares faces with 7 Ba and 7 V, and corners with 9 Ba and 3 V. Through its 6 O, V1 shares faces with 8 Ba, and corners with 6 V (V–O–V 172 to 178°). Through its 6 O, V2 shares faces with 7 Ba and 1 V, and corners with 3 Ba and 3 V (V–O–V 172 to 178°).", "Another structure of this formula, one from the Materials Project in space group C2, lies 23 meV per atom above the crystal.", "The lowest calculated mixture of competing phases rests on the fitted energy of V, with which that metal's compounds are usually off by 0.1 eV for each of its atoms, and seldom by over 0.3. Alloys and other metal-rich compounds of V are left out in r²SCAN+U, and one of them might lower the mixture.", "The magnetic order is undecided, since the lowest states are too close to rank with confidence.", "The gap depends on the order: in r²SCAN+U and on the same k-points, another state, with opposed spins and no net moment, has a gap that is 0.32 eV wider.", "Occupations of the d shells' natural orbitals, out of 1 for each spin, with U = 1 eV on V: V1, majority 0.95, 0.34, 0.33, 0.32, 0.26 and minority 0.30, 0.25, 0.18 × 2, 0.12; V2, majority 0.93, 0.36, 0.31, 0.28, 0.26 and minority 0.32, 0.28, 0.20, 0.19, 0.12.", "The electrons with a U may settle in several states, and this is the lowest that a search found in this cell.", "The band gap is indirect, from the zone-boundary point k = (0, 1, 0) to Γ. Both edges of the gap belong to the majority spin. The least direct gap within one spin lies at the zone-boundary point k = (0.5, 0.5, 0). Here k is in the reciprocal axes of the conventional cell."]}, "run_times": {"relaxation_and_ground_state": ["The learned potential PET-OMat, first guess at the structure, which DFT may not use (30 atoms): 12 s on 4 vCPUs (AMD EPYC).", "r²SCAN+U single point, 5 runs (30 atoms): from 27 s (16 k-points, spin-polarised, light settings) to 41 s (24 k-points, spin-polarised) on 4 vCPUs (AMD EPYC), summing to 2.9 min.", "r²SCAN+U single point, 24 runs (spin-polarised): from 22 s (30 atoms, 64 k-points, light settings) to 64 s (120 atoms, 16 k-points, light settings) on 16 vCPUs (AMD EPYC), summing to 16 min.", "r²SCAN+U search for the lowest filling of the orbitals, 2 runs (30 atoms, 12 k-points, spin-polarised, light settings): 36 s to 4.1 min each on 4 vCPUs (AMD EPYC).", "r²SCAN+U relaxation, 4 runs (spin-polarised): from 48 s (30 atoms, 147 k-points, 2 steps) to 1.9 min (30 atoms, 75 k-points, 10 steps) on 16 vCPUs (AMD EPYC), summing to 5.2 min.", "r²SCAN+U single point with band energies, 2 runs (30 atoms, 147 k-points, spin-polarised): 50 s (bands at 13 k-points) and 1.7 min (bands at 77 k-points) on 16 vCPUs (AMD EPYC).", "Together these used 6.9 vCPU-hours."]}}